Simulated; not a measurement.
{"formula": "MnNb3Se6", "space_group": "P6_322", "property": "pair of antisites", "of": {"defect": "Mn and Nb on each other's sites", "charge": 0}, "method": {"name": "r²SCAN supercell, relaxed in a fixed cell", "program": "dft", "known_error": "It wasn't checked against measurement; in our tests larger cells changed it by up to 0.52 eV, and may change it by more where the two atoms aren't neighbours or leave their sites."}, "notes": ["Two nearby atoms of unlike elements, from among Mn and Nb, were exchanged in a ferromagnetic supercell of 60 atoms that repeats every 10.5 Å, and all atoms were relaxed in the fixed cell.", "An element's sites are numbered in the order in which the structure lists them.", "The remaining notes are on the crystal's structure and ground state.", "Without a U, r²SCAN can turn an insulating sulfide or selenide with moments into a metal, as r²SCAN did GaV₄S₈ in our tests, though most such metals had no gap in HSE06 either.", "r²SCAN can give a metal moments that are too large, or that the real one lacks, and can choose the wrong order."], "structure": {"cell": {"a": 6.076, "c": 13.158}, "sites": [["Mn", "2c", "1/3", "2/3", 0.25], ["Nb", "2a", 0, 0, 0], ["Nb", "4f", "1/3", "2/3", 0.0008], ["Se", "12i", 0.006, 0.3337, 0.8744]], "relaxed_in": "r²SCAN", "starting_structure": "a calculated one from the Materials Cloud three-dimensional crystals database, as copied in the data set Massive Atomic Diversity"}, "values": {"energy_to_exchange_two_nearby_atoms_eV": 1.87}, "ground_state": {"method": "r²SCAN", "program": "dft", "energy_above_hull_meV_per_atom": 0, "magnetic_order": "ferromagnetic"}, "notes_on_the_results": {"notes": ["The cheapest pair is Mn–Nb1 (4.81 Å), whose exchange takes 1.87 eV.", "The mean distance to the atoms that were nearest to each site goes from 2.63 to 2.62 Å with Nb on Mn's site (6 Se) and from 2.60 to 2.59 Å with Mn on Nb1's site (6 Se, which end at 2.54 to 2.74 Å).", "The exchanged atoms' moments: Nb +1.0 μB, against +0.0 on its own site; Mn +3.7 μB, against +4.2 on its own site. Each is counted in a sphere whose size follows the atom's shortest bond, so part of a change can come from that. It changes the crystal's net moment by +0.59 μB.", "A learned potential (PET-OMat) gave DFT its first guesses, and found no other low minimum by pushing the atoms around this pair, leaving aside any in which it goes back. Also relaxed: Mn–Nb2 (3.28 Å), 0.14 eV higher."]}, "run_times": {"this_property": ["The learned potential PET-OMat, relaxations of a supercell with an antisite pair (60 atoms, 2 defect positions): 31 s on 16 vCPUs (AMD EPYC).", "r²SCAN relaxation in a fixed cell, 3 runs (60 atoms, 16 k-points, spin-polarised): from 2.8 min to 4.3 min (both of those: 6 steps) on 16 vCPUs, summing to 10 min.", "r²SCAN single point, 7 runs (spin-polarised): from 1.7 min (60 atoms, 16 k-points) to 17 min (60 atoms, 144 k-points) on 16 vCPUs (AMD EPYC), summing to 40 min.", "r²SCAN single point (20 atoms, 48 k-points, spin-polarised): 58 s on 4 vCPUs (AMD EPYC).", "Together these used 14 vCPU-hours.", "Its runs, timed or not, include those on the perfect crystal."]}}